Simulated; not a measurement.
{"formula": "AgTa2F12", "space_group": "P-1", "property": "band gap", "method": {"name": "HSE06, without phonons or spin–orbit coupling, but for the values that name the coupling", "program": "dft", "known_error": "We have no test on such magnets, and in our tests on 44 magnetic insulators of 3d metals HSE06 missed the measured gap by 0.7 eV on average."}, "notes": ["That is with the moments along c, and is only an estimate, since a magnet's band edges may be other states in the two methods.", "Coordinates of k are in the reciprocal axes of the conventional cell.", "The remaining notes are on the crystal's structure and ground state.", "r²SCAN+rVV10 can choose the wrong magnetic order, or give one to a crystal that really has none."], "caution": "The crystal's structure or ground state is in some doubt; see the notes after the results.", "values": {"band_gap_eV": 3.21, "gap_type": "direct", "valence_top_at": "zone-boundary point k = (0.5, 0.5, 0.5)", "conduction_bottom_at": "zone-boundary point k = (0.5, 0.5, 0.5)", "least_direct_gap_eV": 3.21, "band_gap_with_spin_orbit_eV": 3.19, "sizes_of_the_largest_moments_within_atomic_spheres_μB": {"Ag": 0.67}}, "structure": {"cell": {"a": 4.975, "b": 5.417, "c": 8.782, "alpha": 76.56, "beta": 88.6, "gamma": 65.63}, "sites": [["Ag", "1a", 0, 0, 0], ["Ta", "2i", 0.2335, 0.5262, 0.7218], ["F", "2i", 0.1669, 0.2461, 0.2743], ["F", "2i", 0.1994, 0.2797, 0.9252], ["F", "2i", 0.1799, 0.2804, 0.6237], ["F", "2i", 0.2893, 0.7417, 0.8662], ["F", "2i", 0.2972, 0.7503, 0.545], ["F", "2i", 0.3525, 0.6907, 0.2242]], "relaxed_in": "r²SCAN+rVV10", "starting_structure": "a measured one from the Crystallography Open Database"}, "ground_state": {"method": "r²SCAN+rVV10", "program": "dft", "energy_above_hull_meV_per_atom": 0, "band_gap_eV": 1.28, "band_gap_with_spin_orbit_eV": 1.26, "magnetic_order": "ferromagnetic", "kind_of_order_is_decided_in_this_method": false}, "notes_on_the_results": {"notes": ["Both edges belong to the minority spin.", "The conduction bands are as low at a point near k = (0.48, 0.29, 0.02), to within 0.01 eV.", "The gap with spin–orbit coupling is HSE06's, less the 0.02 eV that the coupling takes from the gap in r²SCAN+rVV10 on this structure.", "The remaining notes are on the crystal's structure and ground state.", "Its volume ends 6% smaller than in the measured structure from which it began. The calculation leaves out thermal and zero-point expansion.", "The magnetic order is undecided, since the lowest states are too close to rank with confidence."]}, "run_times": {"this_property": ["HSE06 single point with band energies (15 atoms, 40 k-points, bands at 3 k-points, spin-polarised): 2.6 min on 16 vCPUs (AMD EPYC)."]}}